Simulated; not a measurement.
{"formula": "Nb3SnB2", "space_group": "P6_3/mmc", "property": "relaxed structure and formation energy", "method": {"name": "r²SCAN", "program": "dft", "known_error": "On alloys and other crystals with few anions or none in our tests, it missed measured formation enthalpies by 0.05 eV per atom and volumes by 1.5% on average. Its competing phases and elements may have used any of our builds. Put on one zero, their energies agreed within 0.13 meV per atom in nine of ten, but about one magnetic run in fifty ended in another state."}, "notes": ["A learned potential took the relaxation's first steps, and DFT finished it. No distortion of lower symmetry was looked for, except any that an order of spins or orbitals brings, so the crystal may be unstable against one.", "The values with spin–orbit coupling rest on a further run, with no atom moved. All the others leave it out.", "The hull is built from a list of measured and predicted phases of these elements, in the same method. Most of those were relaxed by a learned potential and then loosely by DFT, which in a few left the potential's cell as it was.", "In our tests the cohesive energies of 22 transition metals missed by 0.4 eV per atom on average, and a compound carries its elements' errors in proportion.", "The states at the Fermi level are averaged over about 0.1 eV.", "A label such as Nb1 counts that element's sites, in the structure's order.", "Our list of phases has no other structure of this formula, so none was compared.", "r²SCAN puts grey tin, the reference for Sn, about 0.1 eV per atom too far below white tin, the metal (against the real difference in Mehl et al., arXiv:2010.07168). So a metal's formation energy can be about 0.1 eV too high for each Sn atom, as our fit to measured intermetallics also finds, with a wide scatter. That changes its energy above the hull only where elemental Sn is a competing phase."], "structure": {"cell": {"a": 3.288, "c": 19.246}, "sites": [["Nb", "2a", 0, 0, 0], ["Nb", "4f", "1/3", "2/3", 0.1317], ["Sn", "2b", 0, 0, 0.25], ["B", "4f", "1/3", "2/3", 0.5699]], "relaxed_in": "r²SCAN", "before_relaxation": {"source": "a calculated one from the Open Quantum Materials Database", "space_group": "P6_3/mmc", "cell": {"a": 3.294, "c": 19.345}, "sites": [["Nb", "2a", 0, 0, 0], ["Nb", "4f", "1/3", "2/3", 0.1315], ["Sn", "2b", 0, 0, 0.25], ["B", "4f", "1/3", "2/3", 0.5695]]}}, "values": {"formation_energy_eV_per_atom": -0.563, "energy_above_hull_meV_per_atom": 60, "cohesive_energy_eV_per_atom": 6.39, "band_gap_eV": 0.0, "states_at_fermi_level_per_eV_per_atom": 0.29, "unenhanced_sommerfeld_coefficient_mJ_per_K2_per_mol_of_atoms": 0.69, "density_g_per_cm3": 7.72, "volume_Å3_per_atom": 15.01, "magnetic_order": "none", "formation_energy_with_spin_orbit_eV_per_atom": -0.564, "band_gap_with_spin_orbit_eV": 0.0, "states_at_fermi_level_with_spin_orbit_per_eV_per_atom": 0.31, "dimensions_of_bonding": 3, "is_polar": false, "nearest_neighbours_Å": {"Nb–B": 2.24, "Nb–Sn": 2.96}, "neighbours": {"Nb1": "6 B at 2.33 Å and 12 Nb (6 at 3.17 and 6 at 3.29 Å) [NbB₆ octahedron]", "Nb2": "3 B at 2.24 Å, 3 Sn at 2.96 Å and 9 Nb (3 at 3.17 and 6 at 3.29 Å)", "Sn": "6 Nb at 2.96 Å and 6 Sn at 3.29 Å [anticuboctahedron]", "B": "6 Nb (3 at 2.24 and 3 at 2.33 Å) [BNb₆ octahedron, angles 88 to 94°]"}, "lowest_mixture_of_other_formulas": [{"formula": "NbB", "space_group": "Cmcm", "share_of_atoms": 0.667, "formation_energy_eV_per_atom": -0.851, "structure_is_from": "the Materials Project"}, {"formula": "Nb6Sn5", "space_group": "Immm", "share_of_atoms": 0.262, "formation_energy_eV_per_atom": -0.183, "structure_is_from": "the Materials Project"}, {"formula": "NbSn2", "space_group": "Fddd", "share_of_atoms": 0.071, "formation_energy_eV_per_atom": -0.114, "structure_is_from": "the Materials Project"}], "energy_above_that_mixture_meV_per_atom": 60}, "notes_on_the_results": {"notes": ["The formation energy is relative to bcc Nb, grey Sn and α-rhombohedral B.", "No lower state came from starting with parallel spins.", "Its electrons could fill whole bands, but these overlap the next by at least 1.99 eV."]}, "run_times": {"relaxation_and_ground_state": ["The learned potential PET-MAD, first guess at the structure, which DFT may not use (12 atoms): 10 s on 4 vCPUs (AMD EPYC).", "r²SCAN single point, 5 runs (12 atoms): from 5 s (242 k-points, light settings) to 10 s (98 k-points, spin-polarised) on 4 vCPUs (AMD EPYC), summing to 42 s.", "r²SCAN relaxation, 2 runs (12 atoms): 6 s (242 k-points, 5 steps) and 8 s (675 k-points, 4 steps) on 16 vCPUs (AMD EPYC).", "r²SCAN single point with band energies (12 atoms, 288 k-points, bands at 138 k-points): 9 s on 16 vCPUs (AMD EPYC).", "r²SCAN single point with density of states (12 atoms, 162 k-points, 1,296-point k-mesh for the density of states): 16 s on 4 vCPUs (AMD EPYC).", "r²SCAN+SOC single point with density of states (12 atoms, 162 k-points, 1,296-point k-mesh for the density of states): 16 s on 16 vCPUs (AMD EPYC).", "Together these used 15 vCPU-minutes."]}}